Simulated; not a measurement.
{"formula": "Tl3AsO4", "space_group": "P6_3", "property": "phonon spectrum", "method": {"name": "harmonic phonons by finite displacements in r²SCAN", "program": "The DFT code for the forces and phonopy 4.13 for the dynamical matrices, with our own scripts for the force constants, their interpolation and the sums", "known_error": "In our tests of r²SCAN on insulators without moments, the highest optical frequency at Γ, without any longitudinal shift, was typically 1.3% from the measured one (91 crystals) and the entropy at 298 K 1.2% (62), with nine in ten within about 6 and 4%, but one soft polar mode was 30% too low. Those tests had phonopy's usual interpolation, and not this one, which hasn't been tested against measurement. It's least sure for the softest sound waves, which it can make too stiff or too soft, and so for the displacements, above all in layers, chains or molecules."}, "notes": ["The force constants are from frozen waves at 4 distinct wavevectors, on a superlattice that is at least 10 Å across.", "The LO–TO splitting is from Born charges and ε∞ found by perturbation theory with r²SCAN.", "The optical frequencies at Γ are without the shift of the longitudinal modes.", "The sums over the modes are given whether or not the crystal survives to each temperature, and leave out anharmonicity and thermal expansion.", "An instability between the calculated wavevectors could be missed, as could a weak one to a uniform strain.", "The Debye temperature is that of a Debye spectrum with the same mean frequency, and can lie far from the usual one, which rests on the sound waves.", "The vibrations are calculated without spin–orbit coupling, which can shift them with such heavy atoms.", "The remaining notes are on the crystal's structure and ground state.", "The gap in r²SCAN is typically 20 to 30% too narrow, by our tests."], "values": {"has_imaginary_modes": false, "highest_frequency_cm-1": 811, "optical_frequencies_at_gamma_cm-1": [32, 35, 40, 40, 45, 45, 47, 50, 50, 53, 53, 63, 63, 80, 81, 97, 108, 108, 111, 116, 116, 168, 168, 173, 187, 187, 187, 321, 321, 333, 333, 364, 366, 390, 390, 401, 401, 730, 734, 777, 777, 793, 794, 797, 797], "highest_longitudinal_frequency_at_gamma_cm-1": 811, "frequencies_at_zone_boundary_cm-1": {"M": [12, 24, 27, 28, 33, 37, 40, 43, 43, 44, 47, 48, 53, 55, 59, 64, 82, 82, 99, 103, 110, 115, 124, 136, 166, 172, 181, 192, 197, 197, 320, 321, 327, 332, 365, 366, 384, 391, 410, 439, 732, 732, 777, 794, 794, 801, 802, 810], "L": [28, 28, 30, 30, 36, 36, 39, 39, 42, 42, 57, 57, 60, 60, 63, 63, 73, 73, 106, 106, 115, 115, 126, 126, 168, 168, 175, 175, 180, 180, 327, 327, 333, 333, 381, 381, 394, 394, 399, 399, 747, 747, 785, 785, 787, 787, 797, 797], "A": [32, 32, 32, 32, 37, 37, 40, 40, 42, 42, 58, 58, 61, 61, 63, 63, 69, 69, 102, 102, 115, 115, 116, 116, 166, 166, 174, 174, 183, 183, 321, 321, 339, 339, 388, 388, 390, 390, 397, 397, 751, 751, 784, 784, 785, 785, 795, 795]}, "dispersion_cm-1": {"(ζ, 0, 0)": {"ζ = 0": [0, 0, 0, 32, 35, 40, 40, 45, 45, 47, 50, 50, 53, 55, 63, 63, 80, 81, 97, 108, 108, 111, 116, 140, 168, 168, 173, 187, 187, 197, 321, 321, 333, 333, 364, 366, 390, 390, 401, 441, 730, 734, 777, 793, 794, 797, 797, 811], "ζ = 1/4*": [10, 15, 16, 30, 37, 37, 39, 44, 44, 47, 48, 50, 52, 54, 61, 63, 81, 82, 98, 104, 110, 113, 121, 138, 167, 170, 180, 189, 191, 195, 320, 322, 329, 332, 365, 366, 388, 391, 405, 440, 731, 733, 777, 793, 794, 799, 800, 810], "ζ = 1/2": [12, 24, 27, 28, 33, 37, 40, 43, 43, 44, 47, 48, 53, 55, 59, 64, 82, 82, 99, 103, 110, 115, 124, 136, 166, 172, 181, 192, 197, 197, 320, 321, 327, 332, 365, 366, 384, 391, 410, 439, 732, 732, 777, 794, 794, 801, 802, 810]}, "(ζ, ζ, 0)": {"ζ = 0": [0, 0, 0, 32, 35, 40, 40, 45, 45, 47, 50, 50, 53, 55, 63, 63, 80, 81, 97, 108, 108, 111, 116, 140, 168, 168, 173, 187, 187, 197, 321, 321, 333, 333, 364, 366, 390, 390, 401, 441, 730, 734, 777, 793, 794, 797, 797, 811], "ζ = 1/3*": [24, 24, 24, 29, 29, 34, 39, 43, 43, 45, 47, 47, 53, 56, 56, 63, 82, 82, 102, 102, 107, 123, 123, 135, 165, 177, 177, 194, 197, 197, 318, 324, 324, 331, 366, 366, 384, 400, 400, 441, 732, 732, 779, 794, 794, 802, 802, 807], "ζ = 1/2": [12, 24, 27, 28, 33, 37, 40, 43, 43, 44, 47, 48, 53, 55, 59, 64, 82, 82, 99, 103, 110, 115, 124, 136, 166, 172, 181, 192, 197, 197, 320, 321, 327, 332, 365, 366, 384, 391, 410, 439, 732, 732, 777, 794, 794, 801, 802, 810]}, "(0, 0, ζ)": {"ζ = 0": [0, 0, 0, 32, 40, 40, 41, 45, 45, 47, 50, 50, 53, 53, 63, 63, 80, 88, 108, 108, 111, 116, 116, 117, 168, 168, 187, 187, 187, 189, 321, 321, 333, 333, 366, 390, 390, 401, 401, 407, 734, 759, 777, 777, 793, 797, 797, 803], "ζ = 1/4*": [21, 22, 33, 34, 34, 35, 40, 40, 41, 43, 48, 50, 59, 61, 63, 64, 76, 80, 101, 109, 114, 115, 117, 119, 166, 173, 175, 182, 185, 187, 321, 322, 327, 346, 372, 387, 390, 393, 403, 405, 740, 757, 778, 779, 793, 793, 794, 800], "ζ = 1/2": [32, 32, 32, 32, 37, 37, 40, 40, 42, 42, 58, 58, 61, 61, 63, 63, 69, 69, 102, 102, 115, 115, 116, 116, 166, 166, 174, 174, 183, 183, 321, 321, 339, 339, 388, 388, 390, 390, 397, 397, 751, 751, 784, 784, 785, 785, 795, 795]}}, "density_of_states": {"bin_width_cm-1": 50, "percent_of_modes": [23, 15, 12, 12, 0, 0, 8, 9, 3, 0, 0, 0, 0, 0, 4, 11, 2]}, "mean_frequency_cm-1": 260, "mean_frequency_by_element_cm-1": {"Tl": 55, "As": 311, "O": 402}, "debye_temperature_of_the_mean_frequency_K": 499, "widest_gap_cm-1": 289, "branch_groups": [{"branches": 18, "range_cm-1": [0, 88], "kinetic_energy_percent": {"Tl": 91}}, {"branches": 6, "range_cm-1": [97, 140], "kinetic_energy_percent": {"O": 47, "As": 34, "Tl": 19}}, {"branches": 6, "range_cm-1": [165, 198], "kinetic_energy_percent": {"O": 80, "As": 13}}, {"branches": 4, "range_cm-1": [318, 346], "kinetic_energy_percent": {"O": 96}}, {"branches": 6, "range_cm-1": [364, 441], "kinetic_energy_percent": {"O": 81, "As": 18}}, {"branches": 2, "range_cm-1": [730, 759], "kinetic_energy_percent": {"O": 81, "As": 19}}, {"branches": 6, "range_cm-1": [777, 811], "kinetic_energy_percent": {"O": 85, "As": 15}}], "zero_point_energy_meV_per_atom": 48.4, "vibrational_free_energy_meV_per_atom": {"50 K": 47, "100 K": 40, "200 K": 16, "298 K": -17, "600 K": -157, "1000 K": -399}, "vibrational_entropy_J_per_K_mol_atoms": {"50 K": 8.8, "100 K": 17.1, "200 K": 28.3, "298 K": 36.2, "600 K": 51.8, "1000 K": 64.0}, "isochoric_heat_capacity_J_per_K_mol_atoms": {"50 K": 9.9, "100 K": 14.1, "200 K": 18.4, "298 K": 20.7, "600 K": 23.5, "1000 K": 24.4}, "isochoric_specific_heat_at_298_K_J_per_g_K": 0.221, "mean_on_site_force_constant_N_per_m": {"Tl": 52, "As": 740, "O": 214}, "rms_displacement_along_one_axis_at_298_K_Å": {"Tl": 0.162, "As": 0.13, "O": 0.166}, "rms_displacement_along_one_axis_at_0_K_Å": {"Tl": 0.044, "As": 0.042, "O": 0.07}, "rms_displacement_by_axis_at_298_K_Å": {"Tl": {"c": 0.168, "perpendicular to c": 0.159}, "As": {"c": 0.118, "perpendicular to c": 0.135}, "O": {"c": 0.157, "perpendicular to c": 0.17}}}, "structure": {"cell": {"a": 8.737, "c": 5.206}, "sites": [["Tl", "6c", 0.089, 0.3623, 0], ["As", "2b", "1/3", "2/3", 0.4849], ["O", "2b", "1/3", "2/3", 0.1552], ["O", "6c", 0.1249, 0.5253, 0.5853]], "relaxed_in": "r²SCAN", "starting_structure": "a calculated one from the Materials Project"}, "ground_state": {"method": "r²SCAN", "program": "dft", "energy_above_hull_meV_per_atom": 0, "magnetic_order": "none"}, "notes_on_the_results": {"notes": ["For the interpolation, each force constant, apart from the dipoles' part, which is summed by Ewald's method, is shared among its pair's periodic images, with weights that fall as the seventh power of their distance, and the shares are then adjusted to meet Born and Huang's conditions of rotational invariance and zero stress. That leaves the modes at the superlattice's own wavevectors as they were calculated.", "The zone's boundary is listed only where a wave doubles the cell. The softest mode there has 83% of its kinetic energy on Tl, and moves the atoms mostly perpendicular to c.", "The dispersion's lines are in the reciprocal axes of the conventional cell, and run from Γ up to the wave that doubles the primitive cell. A point with * is interpolated, which is least sure for the lowest branches, and can make a real mode imaginary, or an imaginary one real. At ζ = 0 the longitudinal modes have their shift for that direction."]}, "run_times": {"this_property": ["r²SCAN single point (16 atoms, 72 k-points): 28 s on 4 vCPUs (AMD EPYC).", "r²SCAN single point, 72 runs: from 12 s (16 atoms, 72 k-points) to 36 s (32 atoms, 36 k-points) on 16 vCPUs, summing to 29 min.", "r²SCAN DFPT permittivity and Born charges with their ground state (16 atoms, 45 k-points, further k-points of its own for the field's response): 22 s on 16 vCPUs (AMD EPYC).", "phonopy, phonon spectrum and thermal properties from given force constants (16 atoms): 3 s on 4 vCPUs (AMD EPYC).", "phonopy, phonon spectrum and thermal properties from given force constants (16 atoms): 12 s on 1 vCPU (Intel Xeon).", "phonopy, phonon density of states from given force constants (16 atoms): 4 s on 1 vCPU (Intel Xeon).", "phonopy, phonon dispersion from given force constants (16 atoms): 1 s on 1 vCPU (Intel Xeon).", "Together these used 7.8 vCPU-hours."]}}